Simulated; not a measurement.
{"formula": "PtScTaO6", "space_group": "P4_2nm", "property": "effective masses", "method": {"name": "r²SCAN without spin–orbit coupling or phonons, as the bare bands' conductivity masses, averaged over each edge's carriers at 300 K", "program": "The DFT code and BoltzTraP2 26.3.1", "known_error": "We have no test on the edges of a gap that may lie between d levels, whose masses depend strongly on the functional."}, "notes": ["A carrier's mass is the harmonic mean over directions.", "The distance to the next band is the least at one k-point, among the states within 0.1 eV of the edge.", "Spin–orbit coupling on its heavy atoms can change the masses markedly.", "The remaining notes are on the crystal's structure and ground state.", "In our tests on compounds of Rh, Ir, Pd, Pt or Au with oxygen or a halogen, the gap in r²SCAN was typically 30 to 50% narrower than HSE06's, which may itself be too wide."], "caution": "Some of these results are doubtful; see the notes after them.", "structure": {"cell": {"a": 4.707, "c": 9.396}, "sites": [["Pt", "2a", 0, 0, 0], ["Sc", "2a", 0, 0, 0.3295], ["Ta", "2a", 0, 0, 0.6619], ["O", "4c", 0.1857, 0.1857, 0.8305], ["O", "4c", 0.1994, 0.1994, 0.1618], ["O", "4c", 0.1997, 0.1997, 0.5096]], "relaxed_in": "r²SCAN", "starting_structure": "a calculated one from the Alexandria database"}, "values": {"electron_mass_mₑ": 0.71, "electron_masses_by_direction_mₑ": {"in the ab plane": 0.69, "along c": 0.75}, "electron_density_of_states_mass_mₑ": 0.68, "effective_density_of_conduction_states_at_300_K_per_cm3": 1.4e+19, "conduction_bottom_at": "Γ", "distance_to_the_next_conduction_band_eV": 0.58, "hole_mass_mₑ": 2.9, "hole_masses_by_direction_mₑ": {"in the ab plane": 2.0, "along c": 26}, "hole_density_of_states_mass_mₑ": 6.3, "effective_density_of_valence_states_at_300_K_per_cm3": 4e+20, "valence_top_at": "M", "distance_to_the_next_valence_band_eV": 0.0}, "ground_state": {"method": "r²SCAN", "program": "dft", "energy_above_hull_meV_per_atom": 53, "magnetic_order": "none"}, "notes_on_the_results": {"notes": ["Two bands meet at the valence top.", "The gap of these bands, 1.45 eV, is well under HSE06's with spin–orbit coupling, 2.73, so their edges may be other states than the real ones, or have other shapes."]}, "run_times": {"this_property": ["r²SCAN single point with band energies, 3 runs (18 atoms, 75 k-points): from 13 s (bands at 1 k-point) to 32 s (bands at 41 k-points) on 4 vCPUs (AMD EPYC), summing to 77 s.", "r²SCAN single point with band energies, 4 runs (18 atoms, 75 k-points): from 16 s (bands at 180 k-points) to 26 s (bands at 320 k-points) on 16 vCPUs (AMD EPYC), summing to 91 s.", "BoltzTraP2, band interpolation and Boltzmann transport (18 atoms, 5 bands, 440 irreducible k-points): 18 s on 4 vCPUs (AMD EPYC).", "Together these used 31 vCPU-minutes."]}}